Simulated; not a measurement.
{"formula": "Bi2GeO5", "space_group": "Cm", "property": "large polarons", "method": {"name": "r²SCAN, by Fröhlich's model and Feynman's solution of it, from the band masses, the Born charges and the vibrations at Γ", "program": "dft", "known_error": "In our tests on six simple semiconductors and halides, the electrons' coupling lay within 20% of the value that follows from measurements in five (listed by Devreese, arXiv:cond-mat/0004497) and was half of it in CuCl (whose measured phonon we took from memory), and holes, edges of d or f bands and compounds of Pb, Bi or Po weren't tested."}, "notes": ["Spin–orbit coupling is left out. Where an edge is made of the levels of Bi, other than s levels, it can change that carrier's mass severalfold, and the other values change with the mass.", "Masses are in electron masses, at the polar phonons' energy from each band edge, and α is the Fröhlich coupling. The model leaves out short-range forces, which can trap a carrier whatever its α.", "Here k is in the reciprocal vectors of the cell that is given.", "The remaining notes are on the crystal's structure and ground state.", "With spin–orbit coupling a gap in r²SCAN is usually too narrow, so it needn't be nearer the real one than the gap without."], "structure": {"cell": {"a": 7.539, "b": 8.147, "c": 5.646, "beta": 131.39}, "sites": [["Bi", "4b", 0, 0.229, 0], ["Ge", "2a", 0.0919, 0, 0.614], ["O", "2a", 0.4076, 0, 0.8607], ["O", "2a", 0.9104, 0, 0.7181], ["O", "2a", 0.9328, 0, 0.2095], ["O", "4b", 0.1249, 0.233, 0.7007]], "relaxed_in": "r²SCAN", "starting_structure": "a calculated one from the Alexandria database"}, "values": {"electron_frohlich_coupling": 2.14, "electron_polaron_binding_meV": 109, "electron_polaron_mass_m_e": 0.83, "hole_frohlich_coupling": 4.95, "hole_polaron_binding_meV": 261, "hole_polaron_mass_m_e": null, "mean_longitudinal_polar_phonon_meV": 49}, "ground_state": {"method": "r²SCAN", "program": "dft", "energy_above_hull_meV_per_atom": 117, "magnetic_order": "none"}, "notes_on_the_results": {"notes": ["ε∞ is 4.52 and ε₀ is 20.6, and 1/ε∞ − 1/ε₀, as a mean over directions, is 0.165. The longitudinal polar modes that screen most lie between 23 and 86 meV. One mean stands for them only roughly.", "Electrons, at the zone-boundary point k = (0, 0, 0.5): the conductivity mass is 0.53, and α uses ⟨√m⟩² = 0.56. Summed over the polar modes, α is 2.14, and with a mean phonon of 50 meV the length √(ħ/2mω) is 11.7 Å. The polaron is bound by 109 meV, and its mass is 0.83.", "Holes, at the zone-boundary point k = (0, 1, 0): the conductivity mass is 2.7, and α uses ⟨√m⟩² = 3.0. Summed over the polar modes, α is 4.95, and with a mean phonon of 49 meV the length √(ħ/2mω) is 5.1 Å. The polaron is bound by 261 meV, and its mass is 12. With the band's anisotropy, the coupling adds to the polaron's mass, to first order, as α = 5.54 would in a round band. By direction and band, the masses run from about 1.8 to 7.9 or more, so one mass stands for them only roughly. The polaron's mass counts as no value, since at so strong a coupling it rises steeply with any error in α, and the carrier may trap itself.", "Each band within 0.12 eV of an edge is calculated out to 0.4 Å⁻¹ from it, and interpolated smoothly between the calculated directions. The conductivity mass is from the carriers' mean squared speed in those bands, by Boltzmann's weights. Their kT is set to two fifths of the phonons' energy, so that a parabolic band's current would be carried at that energy.", "For the coupling and the range of masses, a band is taken as a parabola in each direction, which understates α and the polaron's mass where it flattens further out. Where it doesn't reach the phonons' energy, the parabola is fitted where it comes nearest to that, and is rough. In the coupling, a split-off band counts by its Boltzmann factor at 300 K, or is left out if it's over 0.04 eV away and flat in some direction. A polaron's mass is the conductivity mass times the factor that Feynman's whole solution gives for the ellipsoid that best fits its band.", "The remaining notes are on the crystal's structure and ground state.", "Another structure of this formula, one from the Materials Project in space group Cmc2_1, lies 109 meV per atom below the crystal.", "Without spin–orbit coupling, a wide gap in r²SCAN of an oxide of Bi is typically within about 10% of the measured edge of absorption."]}, "run_times": {"this_property": ["r²SCAN DFPT Γ-point phonons, permittivity and Born charges with their ground state (8 atoms, 5×5×5 k-mesh, further k-points of its own for the field's response): 45 s on 16 vCPUs (Intel Xeon).", "r²SCAN single point with band energies, 4 runs (8 atoms, 4×4×4 k-mesh): from 14 s (bands at 15 k-points) to 40 s (bands at 105 k-points) on 4 vCPUs (Intel Xeon), summing to 98 s.", "Together these used 19 vCPU-minutes."]}}